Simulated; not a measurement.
{"formula": "Ti3Ga5", "space_group": "Cmcm", "property": "optical response and colour of a metal", "method": {"name": "r²SCAN", "program": "dft", "known_error": "In our tests on 21 metals, its reflectance near 633 nm missed the measured one by 4 percentage points in the median, but by 19 to 28 in copper, TiN and AuAl₂, and in an earlier test by 38 in VN."}, "notes": ["The spectrum is that of independent particles, without local fields or spin–orbit coupling. The free electrons' damping isn't calculated, but taken as 0.1 eV. The transitions between bands are smeared by 0.1 eV, and their lifetimes, which would smooth peaks and dips, are left out.", "A reflectance is a flat surface's at normal incidence, and the colour is that of its mirror reflection in daylight. They and ε are means over polarisations. The film is free-standing and has that mean ε, and the sunlight is AM1.5G. The sphere is far smaller than the wavelength, and a value for a range is a mean over photon energy.", "The lowest plasmon is taken as the first energy at which ε₁ rises through zero with an ε₂ under 2, or under 5 if that zero is sharp. The strongest peak of energy loss can lie far higher. Over 8 eV ε₁ often grazes zero, so the plasmon can be many eV wide, and another zero could have counted. Its energy hasn't been tested against measurement."], "structure": {"cell": {"a": 8.402, "b": 6.779, "c": 8.713}, "sites": [["Ti", "4c", 0, 0.1245, 0.25], ["Ti", "8e", 0.2921, 0, 0], ["Ga", "4c", 0, 0.503, 0.25], ["Ga", "8f", 0, 0.1879, 0.5445], ["Ga", "8g", 0.2161, 0.7888, 0.25]], "relaxed_in": "r²SCAN", "starting_structure": "a guess, made by putting other elements into another crystal's structure, and relaxing or resizing it with learned potentials"}, "values": {"unscreened_plasma_energy_of_free_electrons_eV": 2.79, "least_unscreened_plasma_energy_over_polarisations_eV": 2.7, "polarisation_of_plasmon_and_onset": "none, as they are those of the mean ε", "lowest_plasmon_eV": 15.66, "interband_onset_eV": null, "reflectance_percent": {"450 nm": 46, "550 nm": 49, "633 nm": 50, "650 nm": 51}, "permittivity_at_633_nm": {"ε1": 3.6, "ε2": 19}, "interband_ε2": {"0.5 eV": 59, "0.75 eV": 44, "1 eV": 35, "1.25 eV": 28, "1.5 eV": 24, "2 eV": 19, "3 eV": 13, "5 eV": 19}, "colour_CIELAB": {"L*": 75, "a*": 0, "b*": 4, "C*": 4}, "sunlight_absorbed_by_an_opaque_piece_percent": 46, "daylight_through_a_10_nm_film_percent": 25, "width_of_hyperbolic_range_eV": 0.0, "absorption_of_a_small_sphere_in_water_um2_per_um3": {"400 to 700 nm": 14, "700 to 1350 nm": 5.2}, "mean_interband_ε2_from_800_to_2500_nm": 36}, "ground_state": {"method": "r²SCAN", "program": "dft", "energy_above_hull_meV_per_atom": 44, "magnetic_order": "none"}, "notes_on_the_results": {"notes": ["The free electrons' plasma energy is 2.79 eV (2.7 along a, 2.8 along b and 2.9 along c). The mean ε₁ first rises through zero at 0.63 eV, but with an ε₂ of 50 that is too damped to count as a plasmon. The lowest zero that is sharp, or has little loss, is the plasmon at 15.66 eV.", "Up to 8 eV, the mean ε₂ of the transitions between bands has a local peak of 19 at 5.0 eV. It is already over 1 at 0.3 eV, the lowest energy that is looked at, so no onset is given. A clear window, in which it stays under 1 just above the plasmon, is looked for only where the plasmon lies under 5 eV.", "The absorption of a small sphere of it in water has no strong, clear peak between 0.5 and 5 eV. The sphere's plasmon needs ε₁ near −3.5 and a small ε₂.", "From 0.56 eV to 1.25 eV, ε₁ is negative for one polarisation and positive for another, and that is the widest of several such stretches. But to count as hyperbolic it has to be larger in size than ε₂ in both, and no such range is 0.05 eV wide. Within that stretch it comes nearest at 0.88 eV, where ε is −4.8 + 43i along a, 3.6 + 39i along b and 6.5 + 42i along c.", "The remaining notes are on the crystal's structure and ground state.", "Another structure of this formula, one built by analogy with a form of Ti₃Al₅, in space group Pmmm, lies 25 meV per atom below the crystal."]}, "run_times": {"this_property": ["r²SCAN single point with independent-particle optics (16 atoms, 240 k-points, 120-point k-mesh for the optics, 207 bands, k·p interpolation between the k-points): 3.6 min on 4 vCPUs (Intel Xeon)."]}}